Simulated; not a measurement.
{"formula": "MgFeGa", "space_group": "P4/nmm", "property": "relaxed structure and formation energy", "method": {"name": "r²SCAN", "program": "dft", "known_error": "On magnetic metals in our tests, it missed measured formation enthalpies by 0.08 eV per atom and volumes by 2% on average. Its competing phases and elements may have used any of our builds. Put on one zero, their energies agreed within 0.13 meV per atom in nine of ten, but about one magnetic run in fifty ended in another state."}, "notes": ["A learned potential took the relaxation's first steps, and DFT finished it. No distortion of lower symmetry was looked for, except any that an order of spins or orbitals brings, so the crystal may be unstable against one.", "The hull is built from a list of measured and predicted phases of these elements, in the same method. Most of those were relaxed by a learned potential and then loosely by DFT, which in a few left the potential's cell as it was.", "In our tests the cohesive energies of 22 transition metals missed by 0.4 eV per atom on average, and a compound carries its elements' errors in proportion.", "The states at the Fermi level are averaged over about 0.1 eV.", "The formation energy is relative to hcp Mg, ferromagnetic bcc Fe and α-Ga.", "Our list of phases has no other structure of this formula, so none was compared.", "r²SCAN puts the magnetic metals Cr, Fe and Co too low in energy beside many of their compounds, so one that has been made can seem unstable, most of all where that element is among its competing phases. In our tests, the formation energies of CoSb, Co₂P, Zr₂Co, HfCo₂, FeGe, FeSi and Cr₃Si lay about 0.1 to 0.2 eV per atom above measured ones, but those of Pt's alloys with Cr or Fe (CrPt₃, FePt, FePt₃ and Fe₃Pt) lay about as far below.", "r²SCAN can give a metal moments that are too large, or that the real one lacks, and can choose the wrong order."], "values": {"formation_energy_eV_per_atom": -0.051, "energy_above_hull_meV_per_atom": 95, "cohesive_energy_eV_per_atom": 3.12, "band_gap_eV": 0.0, "states_at_fermi_level_per_eV_per_atom": 0.59, "unenhanced_sommerfeld_coefficient_mJ_per_K2_per_mol_of_atoms": 1.39, "density_g_per_cm3": 5.18, "volume_Å3_per_atom": 16.03, "magnetic_order": "ferromagnetic", "kind_of_order_is_decided_in_this_method": true, "net_moment_μB_per_formula_unit": 2.23, "dimensions_of_bonding": 3, "is_polar": false, "nearest_neighbours_Å": {"Fe–Ga": 2.52, "Mg–Ga": 2.74}, "neighbours": {"Mg": "5 Ga (4 at 2.74 and 1 at 2.80 Å), 4 Fe at 2.98 Å and 4 Mg at 3.43 Å", "Fe": "4 Ga at 2.52 Å, 4 Fe at 2.66 Å and 4 Mg at 2.98 Å [cuboctahedron]", "Ga": "4 Fe at 2.52 Å and 5 Mg (4 at 2.74 and 1 at 2.80 Å)"}, "shortest_distances_of_other_pairs_Å": {"Ga–Ga": 3.76}, "lowest_mixture_of_other_formulas": [{"formula": "Fe3Ga", "space_group": "Pm-3m", "share_of_atoms": 0.444, "formation_energy_eV_per_atom": -0.126, "structure_is_from": "the Materials Project"}, {"formula": "Mg2Ga", "space_group": "P-62c", "share_of_atoms": 0.333, "formation_energy_eV_per_atom": -0.154, "structure_is_from": "the Materials Project"}, {"formula": "MgGa", "space_group": "Cmcm", "share_of_atoms": 0.222, "formation_energy_eV_per_atom": -0.173, "structure_is_by_analogy": true}], "energy_above_that_mixture_meV_per_atom": 95}, "structure": {"origin_choice": 2, "cell": {"a": 3.764, "c": 6.788}, "sites": [["Mg", "2c", 0.25, 0.25, 0.3411], ["Fe", "2a", 0.75, 0.25, 0], ["Ga", "2c", 0.25, 0.25, 0.7536]], "relaxed_in": "r²SCAN", "before_relaxation": {"source": "a calculated one from the Alexandria database", "space_group": "P4/nmm", "origin_choice": 2, "cell": {"a": 3.79, "c": 6.699}, "sites": [["Mg", "2c", 0.25, 0.25, 0.3367], ["Fe", "2a", 0.75, 0.25, 0], ["Ga", "2c", 0.25, 0.25, 0.7575]]}}, "run_times": {"relaxation_and_ground_state": ["The learned potential PET-OMat, first guess at the structure, which DFT may not use (6 atoms): 13 s on 4 vCPUs (AMD EPYC).", "r²SCAN single point, 13 runs: from 4 s (6 atoms, 384 k-points, light settings) to 24 s (12 atoms, 192 k-points, spin-polarised, light settings) on 4 vCPUs (AMD EPYC), summing to 2.4 min.", "r²SCAN single point, 8 runs (spin-polarised): from 8 s (24 atoms, 96 k-points, light settings) to 32 s (12 atoms, 512 k-points) on 16 vCPUs (AMD EPYC), summing to 2.0 min.", "r²SCAN relaxation, 10 runs (spin-polarised): from 10 s (12 atoms, 196 k-points, 6 steps) to 45 s (24 atoms, 256 k-points, 4 steps) on 16 vCPUs (AMD EPYC), summing to 3.8 min.", "r²SCAN single point with band energies (6 atoms, 1,024 k-points, bands at 234 k-points, spin-polarised): 16 s on 16 vCPUs (AMD EPYC).", "Together these used 1.8 vCPU-hours."]}}